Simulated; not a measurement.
{"formula": "Rb2InTiCl6", "space_group": "P2_1/c", "property": "electric field gradients and quadrupole couplings", "method": {"name": "r²SCAN+U+rVV10 (U = 1.4 eV on Ti)", "program": "dft", "known_error": "In our tests on 74 crystals, none a known magnet or with a U, 83 quadrupole couplings lay typically 10% from the measured ones, but small ones can be far off, and in four salts with nearly degenerate d orbitals Fe's Mössbauer splittings were mostly 1.6 to 3 times too large."}, "notes": ["The gradients are for atoms at rest. Vzz is the tensor's principal value of largest size. A coupling is the size of eQVzz/h, for the isotope's tabulated quadrupole moment Q (Stone, IAEA, INDC(NDS)-0833, 2021). A site's number counts its element's sites in the structure's order.", "Spin–orbit coupling is left out, which can move the gradients at and beside In. In our tests it moved some heavy elements' by next to nothing, and Bi's in Bi₂Se₃ by over half.", "The gradients are those of the magnetic state, whose order, uneven filling of the orbitals or slight distortion can give a site a gradient or an asymmetry that the structure's symmetry forbids. Where it makes a site's atoms differ, the largest is given. An NQR line leaves out the hyperfine field of that order, which would split it.", "The remaining notes are on the crystal's structure and ground state.", "In our tests on five chlorides and bromides, the gap in r²SCAN with a U was up to 1.5 eV too narrow.", "r²SCAN+U+rVV10 can choose the wrong magnetic order, or give one to a crystal that really has none.", "A U can give moments to a compound with one d electron that really has none, as it does the metal SrVO₃, and VO₂, whose ions really pair."], "caution": "The crystal's structure or ground state is in some doubt; see the notes after the results.", "structure": {"cell": {"a": 7.125, "b": 7.832, "c": 12.781, "beta": 123.92}, "sites": [["Rb", "4e", 0.2884, 0.0792, 0.7564], ["In", "2a", 0, 0, 0], ["Ti", "2d", 0.5, 0, 0.5], ["Cl", "4e", 0.1927, 0.0179, 0.278], ["Cl", "4e", 0.2505, 0.6604, 0.038], ["Cl", "4e", 0.3815, 0.2276, 0.0438]], "relaxed_in": "r²SCAN+U+rVV10 (U = 1.4 eV on Ti)", "starting_structure": "a calculated one from the Alexandria database"}, "values": {"sites": {"Rb": {"Vzz_1e21_V_per_m2": -1.92, "asymmetry": 0.45, "isotope": "87Rb", "quadrupole_coupling_size_MHz": 6.2, "highest_NQR_line_MHz": 3.2}, "In": {"Vzz_1e21_V_per_m2": 1.44, "asymmetry": 0.58, "isotope": "115In", "quadrupole_coupling_size_MHz": 26.9, "highest_NQR_line_MHz": 4.37}, "Ti": {"Vzz_1e21_V_per_m2": 8.5, "asymmetry": 0.15, "isotope": "49Ti", "quadrupole_coupling_size_MHz": 50.8, "highest_NQR_line_MHz": 10.9}, "Cl1": {"Vzz_1e21_V_per_m2": 8.25, "asymmetry": 0.27, "Vzz_axis": "towards a neighbouring Ti", "isotope": "35Cl", "quadrupole_coupling_size_MHz": 16.3, "highest_NQR_line_MHz": 8.25}, "Cl2": {"Vzz_1e21_V_per_m2": 7.87, "asymmetry": 0.16, "Vzz_axis": "towards a neighbouring Ti", "isotope": "35Cl", "quadrupole_coupling_size_MHz": 15.5, "highest_NQR_line_MHz": 7.8}, "Cl3": {"Vzz_1e21_V_per_m2": 8.15, "asymmetry": 0.13, "Vzz_axis": "towards a neighbouring Ti", "isotope": "35Cl", "quadrupole_coupling_size_MHz": 16.1, "highest_NQR_line_MHz": 8.07}}}, "ground_state": {"method": "r²SCAN+U+rVV10", "program": "dft", "energy_above_hull_meV_per_atom": 34, "magnetic_order": "ferromagnetic", "kind_of_order_is_decided_in_this_method": false}, "notes_on_the_results": {"notes": ["By Löwdin's projections, Cl1's p orbital along the axis of Vzz holds 1.74 electrons, and the two across it 1.92 each on average; Cl2's p orbital along the axis of Vzz holds 1.75 electrons, and the two across it 1.91 each on average; Cl3's p orbital along the axis of Vzz holds 1.75 electrons, and the two across it 1.92 each on average. These counts move charge from anions to cations, so they compare only between sites with like neighbours, and to about 0.03 electron. In our tests an imbalance of under 0.2 electron followed the gradient poorly.", "The remaining notes are on the crystal's structure and ground state.", "The magnetic order is undecided, since the lowest states are too close to rank with confidence. The spins lie 7.1 Å or more apart and hardly couple, so they would be paramagnetic at all but the lowest temperatures.", "The electrons with a U may settle in several states, and this is the lowest that a search found in this cell."]}, "run_times": {"this_property": ["r²SCAN+U+rVV10 single point with electric field gradients (20 atoms, 72 k-points, spin-polarised): 64 s on 16 vCPUs (Intel Xeon).", "r²SCAN+U+rVV10 single point (20 atoms, 72 k-points, spin-polarised): 79 s on 16 vCPUs (Intel Xeon).", "Together these used 38 vCPU-minutes."]}}